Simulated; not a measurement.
{"reaction": "[MoCl5]2 → 2 MoCl5", "what": "Splitting the dimer of molybdenum pentachloride, in the gas", "about": "Each species is calculated as one uncharged molecule in vacuum, in its lowest form found, whatever its form in a real solid, liquid or vapour. Molecules are chosen to fill series, and some have never been made.", "series": ["Splitting the dimer of MCl5, in the gas", "Splitting the dimer of MoZ5, in the gas"], "method": {"program": "The DFT code, in Gaussian basis sets, with all electrons and scalar relativity (X2C).", "structures": "Shapes, conformers and spins were searched with the learned potential OrbMol-v2. The lowest few of each spin were then relaxed in PBE0-D3(BJ), which also gave the harmonic vibrations. That used x2c-TZVPPall on C and H, and the energies' basis on other atoms.", "energies": "Single points on those structures, each with a search for lower electronic states, in x2c-TZVPPall (quadruple zeta from K on) with added diffuse functions, and with no counterpoise correction. Open shells are unrestricted, and so is a singlet where that lowers it. Each species has the spin that is lowest in ωB97M-V, which is the main method. ωB97M(2) is a double hybrid. Its second-order term can fail badly for a partly filled d shell, above all in the first row.", "CCSD(T)": "On restricted Hartree–Fock orbitals, in x2c-TZVPPall, plus MP2's change on going to x2c-QZVPPall with added diffuse functions. Hf to Hg instead have cc-pwCVTZ-PP and cc-pwCVQZ-PP, with core potentials. The valence is correlated, with any shells just under it, and the rest is frozen. It isn't extrapolated to a complete basis.", "thermal_terms": "An ideal gas at 1 bar, of rigid rotors with PBE0-D3(BJ)'s unscaled harmonic vibrations. The entropy of modes under about 100 cm⁻¹ is damped by Grimme's formula. Only one conformer counts, so entropies and free energies of floppy molecules are rough. All the methods share these terms, and the spin–orbit shift.", "charges_and_bond_orders": "Intrinsic charges and spin populations come from the DFT code's own form of intrinsic atomic orbitals, and bond orders are Wiberg–Mayer indices in similar orbitals.", "spin_orbit_coupling": "Its shift is that of self-consistent two-component PBE0, in a triple-zeta basis with spin–orbit core potentials on heavy atoms. A light degenerate radical has its first-order lowering instead, and a free F, Cl or Br atom has its hydride's shift plus that lowering (an atom's from the DFT code's built-in PBE atom)."}, "check_against_measurements": "This reaction counts as unchecked, as the check had too few cases like it. On 20 measured enthalpies of splitting dimers (halides of Li, Na, K, Al, Ga, In, Sn and Fe, and Al2Me6), ωB97M-V is off by a mean of 5 kJ/mol (3.1%), and passes the marks that were set beforehand.", "check_of_the_search": "Of 139 random reactions that were searched again, with 2.5 times the effort and other random starts, 0 of 263 species and 2 of 32 saddles came out over 4 kJ/mol lower. The largest fall in a barrier was 41 kJ/mol (13%). The reaction enthalpies moved by a mean of 0.1 kJ/mol (0.04%). That leaves out 1 whose repeat hadn't ended.", "doubts": ["Some of these results are doubtful; see the notes after them."], "products_less_reactants": {"enthalpy_at_298_K_kJ_per_mol": {"ωB97M-V": 53.0, "PBE0-D3(BJ)": 57.4, "r²SCAN-D4": 51.9, "ωB97M(2)": 73.9, "CCSD(T)": 63.7}, "agreement": "The 5 values agree on its sign. They span 22 kJ/mol, or 42% of ωB97M-V's.", "its_parts_kJ_per_mol": {"ωB97M-V electronic energy": 59.3, "spin–orbit shift": -2.1, "PBE0-D3(BJ) zero-point energy": -3.5, "heating to 298 K": -0.7}, "PBE0-D3(BJ)_entropy_at_298_K_J_per_mol_K": 194, "ωB97M-V_Gibbs_energy_at_1_bar_kJ_per_mol": {"298 K": -5, "500 K": -46, "700 K": -86}, "D3(BJ)_dispersion's_part_of_PBE0's_value_kJ_per_mol": 42.6}, "ceilings_on_the_rate": {"method": "A rough ceiling, as no path was searched: the equilibrium constant, times the rate at which the two products would rejoin if every collision of hard spheres 5 Å across did so, and at most kT/h. A barrier to rejoining, a change of spin or the need to line up makes the real rate lower, perhaps by powers of ten. It's the forward rate alone, in the high-pressure limit, so a small molecule at a reactor's pressure can be far slower, and a surface far faster. The rates aren't checked against measurements, and an error of 10 kJ/mol changes one 8-fold at 300 °C. The methods share their entropies, whose error can be tenfold too, and isn't in the spread.", "200 °C": {"log10_of_the_rate_per_s": {"ωB97M-V": 13.0, "PBE0-D3(BJ)": 13.0, "r²SCAN-D4": 13.0, "ωB97M(2)": 11.3, "CCSD(T)": 12.5}, "spread_across_methods_in_powers_of_ten": 1.7, "at the cap that kT/h sets": ["ωB97M-V", "PBE0-D3(BJ)", "r²SCAN-D4"]}, "300 °C": {"log10_of_the_rate_per_s": {"ωB97M-V": 13.1, "PBE0-D3(BJ)": 13.1, "r²SCAN-D4": 13.1, "ωB97M(2)": 12.8, "CCSD(T)": 13.1}, "spread_across_methods_in_powers_of_ten": 0.3, "at the cap that kT/h sets": ["ωB97M-V", "PBE0-D3(BJ)", "r²SCAN-D4", "CCSD(T)"]}, "400 °C": "In every method it's at the cap that kT/h sets, 10^13.1 per s, so the energies don't limit it."}, "species": [{"species": "[MoCl5]2", "name": "molybdenum pentachloride dimer", "formula": "Cl10Mo2", "spin": "triplet", "⟨S²⟩_in_ωB97M-V": 2.014, "spins_tried": ["singlet", "triplet"], "electronic_energies_of_other_low_spins_over_this_one_kJ_per_mol": {"broken-symmetry singlet (a mixture of spins, with ⟨S²⟩ = 1.01 in ωB97M-V)": {"ωB97M-V": 0.5, "PBE0-D3(BJ)": 0.8, "r²SCAN-D4": 0.9, "ωB97M(2)": 0.5}}, "starts_relaxed": {"by the learned potential": 54, "by DFT, until clearly higher": 6}, "in_PBE0-D3(BJ)": {"bonds_to_the_centre": [{"ligand": "Cl", "count": 8, "distances_Å": {"Mo–Cl": 2.247}, "bond_order": 1.01, "relaxed_force_constant_N_per_m": 225, "ligand's_intrinsic_charge_e": -0.2}, {"ligand": "Cl", "count": 2, "binds": "bridging", "distances_Å": {"Mo–Cl": [2.525, 2.525]}, "sum_of_those_bonds'_orders": 0.83, "ligand's_intrinsic_charge_e": -0.35}], "angles_degrees": {"Cl–Mo–Cl": [82, 85, 91, 94, 95, 167, 174]}, "distance_between_the_centres_Å": 3.807, "bond_order_between_the_centres": 0.0, "centre's_charge_e": {"intrinsic": 1.19, "Bader": 2.14}, "centre's_intrinsic_spin_population": 0.9, "dipole_moment_D": 0.0, "highest_filled_level_eV": -7.94, "orbital_gap_eV": 2.48, "zero_point_energy_kJ_per_mol": 38.8, "entropy_at_298_K_J_per_mol_K": 607, "strongest_harmonic_infrared_bands_[cm⁻¹,km/mol]": [[162, 23], [239, 101], [372, 132], [407, 371], [432, 297]], "atoms_Å": "Mo 0.000 0.000 0.000; Cl 1.444 1.205 1.231; Cl -1.595 1.917 0.394; Cl -1.784 -1.049 -0.876; Cl 0.662 0.882 -1.957; Cl 1.340 -1.799 -0.128; Mo -2.513 1.151 2.618; Cl -3.956 -0.054 1.387; Cl -0.917 -0.766 2.224; Cl -0.729 2.200 3.494; Cl -3.174 0.269 4.575; Cl -3.852 2.950 2.746"}}, {"species": "MoCl5", "name": "molybdenum pentachloride", "formula": "Cl5Mo", "spin": "doublet", "⟨S²⟩_in_ωB97M-V": 0.757, "starts_relaxed": {"by the learned potential": 16, "by DFT, until clearly higher": 6}, "in_PBE0-D3(BJ)": {"bonds_to_the_centre": [{"ligand": "Cl", "count": 2, "distances_Å": {"Mo–Cl": 2.229}, "bond_order": 1.02, "relaxed_force_constant_N_per_m": 234, "ligand's_intrinsic_charge_e": -0.21}, {"ligand": "Cl", "count": 2, "distances_Å": {"Mo–Cl": 2.291}, "bond_order": 0.89, "relaxed_force_constant_N_per_m": 210, "ligand's_intrinsic_charge_e": -0.31}, {"ligand": "Cl", "count": 1, "distances_Å": {"Mo–Cl": 2.205}, "bond_order": 1.07, "relaxed_force_constant_N_per_m": 226, "ligand's_intrinsic_charge_e": -0.17}], "angles_degrees": {"Cl–Mo–Cl": [89, 93, 119, 121, 174]}, "centre's_charge_e": {"intrinsic": 1.2, "Bader": 2.09}, "centre's_intrinsic_spin_population": 0.89, "dipole_moment_D": 0.82, "highest_filled_level_eV": -7.73, "orbital_gap_eV": 2.44, "zero_point_energy_kJ_per_mol": 17.7, "entropy_at_298_K_J_per_mol_K": 401, "strongest_harmonic_infrared_bands_[cm⁻¹,km/mol]": [[151, 13], [180, 4], [396, 198], [429, 148], [452, 115]], "atoms_Å": "Mo 0.000 0.000 0.000; Cl -1.721 0.029 -1.417; Cl -1.262 -1.284 1.418; Cl 0.102 1.559 1.590; Cl 1.571 -1.539 -0.168; Cl 1.106 1.438 -1.401"}}], "notes_on_the_results": {"doubts": ["In ωB97M-V the broken-symmetry singlet (a mixture of spins, with ⟨S²⟩ = 1.01 in ωB97M-V) of [MoCl5]2 is only 0 kJ/mol higher, which is too little to be sure of its spin."], "remarks": ["The dimer is bridged by 2 Cl."]}, "run_times": ["search over shapes, conformers and spins, with the learned potential OrbMol-v2, 2 runs (6 to 12 atoms): 22 to 102 s each on 4 vCPUs (AMD EPYC).", "PBE0-D3(BJ) relaxations and vibrations, in the DFT code (12 atoms): 2,130 s on 32 vCPUs (AMD EPYC).", "single points in four functionals, with PBE0's charges and bond orders, in the DFT code, 2 runs (12 atoms): 234 to 299 s each on 16 vCPUs (AMD EPYC).", "PBE0-D3(BJ) relaxations and vibrations, in the DFT code (6 atoms): 1,957 s on 4 vCPUs (AMD EPYC).", "single points in four functionals, with PBE0's charges and bond orders, in the DFT code (6 atoms): 144 s on 4 vCPUs (AMD EPYC).", "PBE0 single points without and with spin–orbit coupling, in the DFT code (12 atoms): 298 s on 8 vCPUs (AMD EPYC).", "CCSD(T) in a triple-zeta basis, and MP2 in a quadruple-zeta one, in the DFT code (12 atoms): 347 s on one H200.", "PBE0 single points without and with spin–orbit coupling, in the DFT code (6 atoms): 94 s on 4 vCPUs (AMD EPYC).", "CCSD(T) in a triple-zeta basis, and MP2 in a quadruple-zeta one, in the DFT code (6 atoms): 484 s on 16 vCPUs (AMD EPYC)."]}